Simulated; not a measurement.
{"formula": "LaMg5P4", "space_group": "P-3m1", "property": "orbital make-up of the electronic states", "method": {"name": "r²SCAN, with Löwdin's projections of the states", "program": "our DFT code", "known_error": "In our tests on 61 crystals, our DFT code and VASP agreed within 0.05 eV on a centre and 1 point on a share nine times in ten, but another choice of orbitals often changes a share by 10 to 60% of itself, and typically moves a centre by 0.1 eV, or by 0.3 for an early metal's d and 0.7 for a metal's p."}, "notes": ["Our DFT code projects the states on free atoms' orbitals, made orthogonal by Löwdin's method, and our own script averages over energy, so counts and shares are approximate.", "A shell's centre is the mean energy of the middle 80% of its filled states, over all its element's atoms, and its marks are the means around their 10% and 90% points. Its count includes its share of the bonds, so a formally empty shell has one too.", "Energies are from the Fermi level, and states are counted down to −12 eV, or −17 for La 5d and P 3p. A shell may have gaps between its marks, so its centre is a mean and needn't be a level. Weight in a distant band can pull a mark far out, and the centre too.", "Densities of states are of both spins, and are converged to about 5%, except beside narrow peaks and in dips. Those at the Fermi level are averaged over about 0.1 eV, so beside a steep edge they take in its tail.", "The rest of the states lies in shells that aren't named, such as most elements' outer s, or in no orbital, as between the atoms. Most metals' empty p shells aren't projected on, so their neighbours' counts and shares take in part of that weight.", "The d shell of La is wide enough to take in part of the neighbours' states, so its weight in the filled states and at the Fermi level can be too high.", "The f shell of La is empty in the free atom, so its count is mixed in from other states, and its weight in the filled states and at the Fermi level depends much on the projection."], "structure": {"cell": {"a": 4.202, "c": 13.661}, "sites": [["La", "1a", 0, 0, 0], ["Mg", "1b", 0, 0, 0.5], ["Mg", "2d", "1/3", "2/3", 0.1939], ["Mg", "2d", "1/3", "2/3", 0.6674], ["P", "2d", "1/3", "2/3", 0.3879], ["P", "2d", "1/3", "2/3", 0.8619]], "relaxed_in": "r²SCAN", "starting_structure": "a calculated one, made by putting other elements into a structure from the Materials Project or the Crystallography Open Database and relaxing it with the learned potential PET-OMat"}, "values": {"filled_shells": {"La 5d": {"electrons_per_atom": 2.3, "centre_eV": null, "lower_mark_eV": null, "upper_mark_eV": -0.3}, "La 4f": {"electrons_per_atom": 0.2, "centre_eV": -2.67, "lower_mark_eV": -5.9, "upper_mark_eV": -0.2}, "P 3p": {"electrons_per_atom": 4.8, "centre_eV": -3.73, "lower_mark_eV": -5.5, "upper_mark_eV": -2.5}}, "states_at_the_fermi_level_per_eV_per_atom": 0.15, "mean_states_per_eV_per_atom_in_ranges_from_the_fermi_level": {"−1.5 to 0 eV": 0.067, "−0.3 to 0 eV": 0.14, "0 to 0.3 eV": 0.19, "0 to 1.5 eV": 0.4}, "shares_at_the_fermi_level_percent": {"La 5d": 63, "P 3p": 13, "La 4f": 8, "the rest": 16}, "states_at_the_fermi_level_per_eV_per_atom_of_its_element": {"La 5d": 0.95, "La 4f": 0.12, "P 3p": 0.049}}, "ground_state": {"method": "r²SCAN", "program": "our DFT code", "energy_above_hull_meV_per_atom": 20, "magnetic_order": "none"}, "notes_on_the_results": {"notes": ["Part of La 5d lies far down, among the s bands, which pull its lower mark down to −8.9 eV, and can pull its centre too, which comes out at −3.16 eV, so neither is given as a value.", "Within 1.5 eV of the Fermi level the density of states, per eV and atom and averaged over about 0.1 eV, is highest (1.35) at the upper end of that range. Unaveraged, it is under 0.002, as in a gap or a very light band, from about −1.74 to −0.89 eV."]}, "run_times": {"this_property": ["Our DFT code, r²SCAN single point with density of states (10 atoms, 300 k-points, 1,620-point k-mesh for the density of states): 14 s on 16 vCPUs (AMD EPYC)."]}}